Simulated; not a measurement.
{"formula": "TiPd5Au6", "space_group": "Cmmm", "property": "relaxed structure and formation energy", "method": {"name": "r²SCAN", "program": "our DFT code", "known_error": "On alloys and other crystals with few anions or none in our tests, it missed measured formation enthalpies by 0.05 eV per atom and volumes by 1.5% on average. Its competing phases and elements may have used any of our builds. Put on one zero, their energies agreed within 0.13 meV per atom in nine of ten, but about one magnetic run in fifty ended in another state."}, "notes": ["A learned potential took the relaxation's first steps, and DFT finished it. No distortion of lower symmetry was looked for, except any that an order of spins or orbitals brings, so the crystal may be unstable against one.", "The values with spin–orbit coupling rest on a further run, with no atom moved. All the others leave it out. In our tests on six compounds, our DFT code and VASP differed by 0.01 eV per atom on average in the coupling's effect on the formation energy.", "The hull is built from a list of measured and predicted phases of these elements, in the same method. Most of those were relaxed by a learned potential and then loosely by DFT, which in a few left the potential's cell as it was.", "In our tests the cohesive energies of 22 transition metals missed by 0.4 eV per atom on average, and a compound carries its elements' errors in proportion.", "The states at the Fermi level are averaged over about 0.1 eV.", "A label such as Pd1 counts that element's sites, in the structure's order.", "The formation energy is relative to ω-Ti (lower in r²SCAN than its usual form), fcc Pd (ferromagnetic in r²SCAN, unlike the real metal; the moments lower that metal by about 10 meV per Pd atom) and fcc Au.", "Our list of phases has no other structure of this formula, so none was compared."], "values": {"formation_energy_eV_per_atom": -0.245, "energy_above_hull_meV_per_atom": 48, "cohesive_energy_eV_per_atom": 4.05, "band_gap_eV": 0.0, "states_at_fermi_level_per_eV_per_atom": 0.45, "unenhanced_sommerfeld_coefficient_mJ_per_K2_per_mol_of_atoms": 1.05, "density_g_per_cm3": 15.12, "volume_Å3_per_atom": 16.12, "magnetic_order": "none", "formation_energy_with_spin_orbit_eV_per_atom": -0.261, "band_gap_with_spin_orbit_eV": 0.0, "states_at_fermi_level_with_spin_orbit_per_eV_per_atom": 0.44, "dimensions_of_bonding": 3, "is_polar": false, "nearest_neighbours_Å": {"Ti–Pd": 2.74, "Pd–Au": 2.77, "Pd–Pd": 2.82}, "neighbours": {"Ti": "4 Pd at 2.74 Å and 8 Au (4 at 2.83 and 4 at 2.85 Å) [cuboctahedron]", "Pd1": "4 Pd at 2.82 Å and 8 Au (4 at 2.82 and 4 at 2.86 Å) [cuboctahedron]", "Pd2": "2 Ti at 2.74 Å, 8 Au (2 at 2.77, 4 at 2.82 and 2 at 2.93 Å) and 2 Pd at 3.01 Å [cuboctahedron]", "Pd3": "4 Pd (2 at 2.82 and 2 at 2.83 Å) and 8 Au (4 at 2.84, 2 at 2.85 and 2 at 2.87 Å) [cuboctahedron]", "Au1": "6 Pd (2 at 2.77, 2 at 2.82 and 2 at 2.85 Å), 4 Au at 2.83 Å and 2 Ti at 2.83 Å [cuboctahedron]", "Au2": "7 Pd at 2.82 to 2.93 Å, 4 Au at 2.83 Å and 1 Ti at 2.85 Å [cuboctahedron]"}, "shortest_distances_of_other_pairs_Å": {"Ti–Ti": 3.96}, "lowest_mixture_of_other_formulas": [{"formula": "TiPd4Au4", "space_group": "I4/mmm", "share_of_atoms": 0.635, "formation_energy_eV_per_atom": -0.354, "structure_is_by_analogy": true}, {"formula": "Pd3Au8", "space_group": "C2/m", "share_of_atoms": 0.211, "formation_energy_eV_per_atom": -0.099, "structure_is_from": "Alexandria"}, {"formula": "TiPd6Au5", "space_group": "Cmmm", "share_of_atoms": 0.154, "formation_energy_eV_per_atom": -0.308, "structure_is_from": "Alexandria"}], "energy_above_that_mixture_meV_per_atom": 48}, "structure": {"cell": {"a": 3.957, "b": 12.115, "c": 8.072}, "sites": [["Ti", "2a", 0, 0, 0], ["Pd", "2d", 0, 0, 0.5], ["Pd", "4i", 0, 0.3434, 0], ["Pd", "4j", 0, 0.3337, 0.5], ["Au", "4l", 0, 0.5, 0.2504], ["Au", "8n", 0, 0.1667, 0.2484]], "relaxed_in": "r²SCAN", "before_relaxation": {"source": "a calculated one from the Alexandria database", "space_group": "Cmmm", "cell": {"a": 4.01, "b": 12.232, "c": 8.117}, "sites": [["Ti", "2a", 0, 0, 0], ["Pd", "2d", 0, 0, 0.5], ["Pd", "4i", 0, 0.3431, 0], ["Pd", "4j", 0, 0.3336, 0.5], ["Au", "4l", 0, 0.5, 0.2504], ["Au", "8n", 0, 0.1665, 0.2481]]}}, "notes_on_the_results": {"notes": ["No lower state came from starting with parallel or opposed spins."]}, "run_times": {"relaxation_and_ground_state": ["The learned potential PET-MAD, first guess at the structure, which DFT may not use (12 atoms): 11 s on 4 vCPUs (AMD EPYC).", "Our DFT code, r²SCAN single point, 10 runs (12 atoms): from 18 s (162 k-points, light settings) to 36 s (432 k-points) on 4 vCPUs (Intel Xeon), summing to 4.3 min.", "Our DFT code, r²SCAN single point, 4 runs (24 atoms, spin-polarised, light settings): from 21 s to 37 s (both of those: 120 k-points) on 16 vCPUs, summing to 1.8 min.", "Our DFT code, r²SCAN relaxation (12 atoms, 216 k-points, 6 steps): 13 s on 16 vCPUs (Intel Xeon).", "Our DFT code, r²SCAN single point with band energies (12 atoms, 240 k-points, bands at 217 k-points): 15 s on 16 vCPUs (AMD EPYC).", "Our DFT code, r²SCAN single point with density of states (12 atoms, 96 k-points, 768-point k-mesh for the density of states): 21 s on 16 vCPUs (Intel Xeon).", "Our DFT code, r²SCAN+SOC single point with density of states (12 atoms, 96 k-points, 768-point k-mesh for the density of states): 48 s on 16 vCPUs (Intel Xeon).", "Together these used 73 vCPU-minutes."]}}